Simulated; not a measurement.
{"formula": "Sc12Ni6Te", "space_group": "Im-3", "property": "electric field gradients and quadrupole couplings", "method": {"name": "r²SCAN", "program": "our DFT code", "known_error": "In our tests on 74 crystals, 83 quadrupole couplings of various elements lay typically 10% from the measured ones, and within 25% four times in five, though small ones can be far off."}, "notes": ["The gradients are for atoms at rest. Vzz is the tensor's principal value of largest size. A coupling is the size of eQVzz/h, for the isotope's tabulated quadrupole moment Q (Stone, IAEA, INDC(NDS)-0833, 2021).", "Spin–orbit coupling is left out, which can move the gradients at and beside Te. In our tests it moved some heavy elements' by next to nothing, and Bi's in Bi₂Se₃ by over half.", "The gradient at Ni is less sure than the known error says. In our repeats of gradients over 0.3 × 10²¹ V/m² that passed our other checks, our DFT code's and VASP's sizes differed by over a quarter at 17 of 48 sites of Ni and 12 of 44 of Ir, against 4% of all others."], "caution": "Some of these results are doubtful; see the notes after them.", "values": {"sites": {"Sc": {"Vzz_1e21_V_per_m2": 2.9, "asymmetry": 0.95, "Vzz_axis": "towards a neighbouring Ni", "isotope": "45Sc", "quadrupole_coupling_size_MHz": 15.4, "highest_NQR_line_MHz": 2.99}, "Ni": {"Vzz_1e21_V_per_m2": -8.71, "asymmetry": 0.98, "isotope": "61Ni", "quadrupole_coupling_size_MHz": 34.1, "highest_NQR_line_MHz": 19.6}, "Te": {"Vzz_1e21_V_per_m2": 0.0}}}, "structure": {"cell": {"a": 9.037}, "sites": [["Sc", "24g", 0, 0.1899, 0.3035], ["Ni", "12e", 0.1318, 0, 0.5], ["Te", "2a", 0, 0, 0]], "relaxed_in": "r²SCAN", "starting_structure": "a calculated one from the Alexandria database"}, "ground_state": {"method": "r²SCAN", "program": "our DFT code", "energy_above_hull_meV_per_atom": 25, "magnetic_order": "none"}, "notes_on_the_results": {"notes": ["At Ni, a coarser mesh of k-points may change the gradient by up to a quarter, or by 0.04 × 10²¹ V/m² where it is small.", "Where the asymmetry is near 1, Vzz's sign and axis say little."]}, "run_times": {"this_property": ["Our DFT code, r²SCAN single point with electric field gradients (19 atoms, 8×8×8 k-mesh): 17 s on 16 vCPUs (AMD EPYC).", "Our DFT code, r²SCAN single point with electric field gradients (19 atoms, 256 k-points): 32 s on 4 vCPUs (AMD EPYC).", "Together these used 6.7 vCPU-minutes."]}}